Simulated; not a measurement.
{"formula": "Ca6AuN", "space_group": "C2/m", "property": "orbital make-up of the electronic states", "method": {"name": "r²SCAN+rVV10, with Löwdin's projections of the states", "program": "our DFT code", "known_error": "In our tests on 61 crystals, our DFT code and VASP agreed within 0.05 eV on a centre and 1 point on a share nine times in ten, but another choice of orbitals often changes a share by 10 to 60% of itself, and typically moves a centre by 0.1 eV, or by 0.3 for an early metal's d and 0.7 for a metal's p."}, "notes": ["Our DFT code projects the states on free atoms' orbitals, made orthogonal by Löwdin's method, and our own script averages over energy, so counts and shares are approximate.", "The values leave out spin–orbit coupling."], "caution": "The crystal's structure or ground state is in some doubt; see the notes after the results.", "structure": {"cell": {"a": 6.884, "b": 11.324, "c": 6.582, "beta": 105.88}, "sites": [["Ca", "4i", 0.2487, 0, 0.6967], ["Ca", "8j", 0.1898, 0.3468, 0.7381], ["Au", "2a", 0, 0, 0], ["N", "2d", 0, 0.5, 0.5]], "relaxed_in": "r²SCAN+rVV10", "starting_structure": "a calculated one from the Alexandria database"}, "values": {"filled_shells": null, "shares_at_the_fermi_level_percent": null}, "ground_state": {"method": "r²SCAN+rVV10", "program": "our DFT code", "energy_above_hull_meV_per_atom": 79, "magnetic_order": "ferromagnetic", "kind_of_order_is_decided_in_this_method": false}, "notes_on_the_results": {"notes": ["A run for this analysis departs from the ground state's: a moment differs by 0.23 μB. So one of the two isn't converged, or they are in different states. For that reason its figures, which follow, don't count as the crystal's values. Filled states per atom, of the shells that this analysis covers, with their centre, and in brackets their mean energies around the 10% and the 90% mark: Au 5d, 9.9 electrons at −4.98 eV (−5.18 to −4.76); N 2p, 4.9 electrons at −2.79 eV (−3.13 to −1.47). Energies are from the Fermi level, and states are counted down to −12 eV. A shell may have gaps between its marks, and a little weight in a distant band can pull either one far out.", "A run for this analysis departs from the ground state's: a moment differs by 0.23 μB. So one of the two isn't converged, or they are in different states. For that reason its figures, which follow, don't count as the crystal's values. States at the Fermi level, per eV and per atom of each element: Ca 3d 0.506, Au 5d 0.021 and N 2p 0.147. So the states there are 61% Ca 3d, 3% N 2p and 36% in other orbitals. The d shell of Ca is wide enough to take in part of its neighbours' states, so its share can be too high. All the states, of both spins, per eV and atom: 0.627 at the Fermi level. Below it they average 0.637 over 0.3 eV and 0.490 over 1.5 eV, and above it 0.659 and 0.860. Within 1.5 eV of the Fermi level, and averaged over about 0.1 eV, that density is highest (1.14) at +1.10 eV. It is lowest (0.24) at the lower end of that range.", "The remaining notes are on the crystal's structure and ground state.", "The magnetic order is undecided, since no order with opposed spins was tried. DFT often gives a metal weak moments that the real one lacks, so this one's may not be real."]}, "run_times": {"this_property": ["Our DFT code, r²SCAN+rVV10 single point with density of states, 4 runs (8 atoms, 1,584-point k-mesh for the density of states, spin-polarised): from 71 s (6×6×6 k-mesh) to 14 min (900 k-points) on 16 vCPUs, summing to 25 min.", "Of these, the runs added for the analysis of the shells (methods run: r²SCAN+rVV10) used 4.0 vCPU-hours.", "Of these, the runs added for the analysis of the Fermi level (methods run: r²SCAN+rVV10) used 2.6 vCPU-hours.", "A calculation may also rest on runs that weren't added for it."]}}